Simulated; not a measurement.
{"fragment": "CH3NC(CH3)O", "formula": "C3H6NO", "face": "Rh(111)", "about": "Part of a network of reactions for the thermal atomic layer deposition of Rh on itself. The slab was cut from the crystal at rev-vdW-DF2's lattice (a = 3.811 Å), and is 6.6 Å thick, with its lowest 50% of atoms held. In rev-vdW-DF2's tests of this slab with Cl, CO and an adatom, a finer k-mesh than the energies' moved an energy of adsorption by up to 0.01 eV (0.6%), a wider cell (where the site was the same) by 0.04 eV (2.1%), and more held layers by 0.06 eV (3.0%), where the percentages are of those energies' mean size. The clean slab has no moment in rev-vdW-DF2, but r²SCAN+rVV10 has a magnetic state that is 3 meV an atom lower, which isn't used.", "method": "Plane-wave PAW DFT. rev-vdW-DF2 made the structures and vibrations, from starts that learned potentials proposed, and r²SCAN+rVV10, optB88-vdW and RPBE are single points on those structures. optB88-vdW is close kin to rev-vdW-DF2, so their agreement shows little, and RPBE has no dispersion, so it binds large fragments too weakly. A star marks what is adsorbed. Each fragment is alone in its cell on a clean face, where a film that grows is crowded and rough. Energies are electronic, with no zero-point energy unless they say so. The slab is Rh64, with its lowest 32 atoms held, in a cell of 1.01 nm² by 25 Å, with a dipole correction. Its k-mesh is 2×2 shifted for structures and 3×3 shifted for energies, which are extrapolated from a Gaussian smearing of 0.2 eV. Each energy had a search for lower electronic states. rev-vdW-DF2's also tested for a magnet, and the other methods have spin only where it found one. Free molecules and solids were relaxed in rev-vdW-DF2 too, in cells and meshes of their own, and each method has one cutoff for them and the slab. Atoms count as bonded within 1.22 times the sum of their covalent radii plus 0.1 Å, and hollows of different stacking aren't told apart. Wavenumbers are with the slab held still, so by the reduced mass the stretch of a bond to one of its atoms is too low, by up to about half where that atom is much the lighter.", "search": "The learned potential PET-MAD relaxed 112 starts, which were made by docking it at random sites. It then tried 96 changes to the lowest. Another learned potential relaxed 144 more starts. DFT relaxed 2 of the proposed structures.", "known_errors": ["Against 9 binding energies of H, O and small molecules on Ru, Rh and Ir, derived from measurements, the mean absolute error was 0.33 eV (29% of the mean size) in rev-vdW-DF2, 0.49 (43%) in r²SCAN+rVV10, 0.33 (29%) in optB88-vdW and 0.29 (25%) in RPBE. In rev-vdW-DF2, all of them were too strong. RPBE's error is mostly that of NH₃ and two alkanes, which it binds too weakly or not at all. In rev-vdW-DF2, 7 differences between them of over 0.2 eV (0.61 on average) were 25% off, and 100% had the right sign. So rev-vdW-DF2 missed our pass mark (0.2 eV and 25%, with differences under 50% off and 85% right in sign). Trends between faces are barely tested. No measured case had a halogen, a precursor or a large ligand, or was on Mo or a compound.", "A random 75 early fragments were searched again, about three times as hard and from another seed. In rev-vdW-DF2 that found a state over 0.1 eV lower (3% of a mean formation energy) in 6 of them, by at most 0.8 eV. The larger ones among them had had about 50 to 65 starts on PET-MAD, where later ones have 112."], "formation_energy_eV": {"reaction": "3 CH4(g) + NH3(g) + H2O(g) → CH3NC(CH3)O* + 5.5 H2(g)", "rev-vdW-DF2": 2.14, "r²SCAN+rVV10": 2.35, "optB88-vdW": 2.0, "RPBE": 3.76, "range": "1.76 eV, 69% of their mean size (0.35 eV without RPBE)", "signs": "agree"}, "in_rev-vdW-DF2": {"bonded": "N to 1 Rh; O to 1 Rh", "bonds_to_the_slab_Å": {"N5–Rh(s)": [2.05], "O11–Rh(s)": [2.05]}, "own_bonds_Å": {"C1–N5": 1.46, "N5–C6": 1.32, "C6–C7": 1.51, "C6–O11": 1.29}, "bader_charge_e": -0.37, "bader_charges_e": {"C1": 0.33, "N5": -1.08, "C6": 1.28, "C7": 0.02, "O11": -1.07}, "work_function_eV": {"clean": 5.43, "with_it": 4.43}, "d_band_centre_of_the_bonded_atoms_when_clean_eV": -1.77, "largest_move_of_a_slab_atom_Å": 0.11, "wavenumbers_cm-1": "32 61 82 97 132 164 227 263 275 363 555 588 595 842 991 1006 1071 1088 1105 1340 1361 1375 1408 1418 1427 1436 1485 2894 2949 2955 2985 3012 3066", "poses_and_their_eV_above_it_on_the_structures_mesh": [["N to 1 Rh; O to 1 Rh", 0.0], ["N to 2 Rh; O to 1 Rh", 0.1]], "structure_Å": "C1 0.00 0.00 2.97; H2 -0.52 0.38 3.86; H3 0.80 -0.69 3.28; H4 -0.73 -0.57 2.38; N5 0.54 1.08 2.15; C6 1.15 2.10 2.74; C7 1.28 2.17 4.24; H8 1.76 1.27 4.64; H9 0.29 2.27 4.72; H10 1.89 3.05 4.49; O11 1.68 3.08 2.10; Rh(s) 0.44 0.90 0.11; Rh(s) 1.79 3.23 0.06"}, "run_times": ["a search for a fragment's poses with the learned potential PET-MAD (75 atoms): 679 s on 16 vCPUs (AMD EPYC).", "relaxations with a learned potential, and not DFT (75 atoms): 19 s on one shared H100.", "rev-vdW-DF2 relaxation of a slab, 3 runs (64 to 75 atoms): 27 to 124 s each on 16 vCPUs (AMD EPYC).", "rev-vdW-DF2 single point on a slab, with a search for lower electronic states, 3 runs (64 to 75 atoms): 18 to 491 s each on 16 vCPUs (AMD EPYC).", "r²SCAN+rVV10 single point on a slab, with a search for lower electronic states, 2 runs (64 to 75 atoms): 101 to 367 s each on 16 vCPUs (AMD EPYC).", "optB88-vdW single point on a slab, with a search for lower electronic states, 2 runs (64 to 75 atoms): 40 to 66 s each on 16 vCPUs (AMD EPYC).", "RPBE single point on a slab, with a search for lower electronic states, 2 runs (64 to 75 atoms): 29 to 41 s each on 16 vCPUs (AMD EPYC).", "rev-vdW-DF2 force constants of an adsorbate by finite differences in the DFT code, 2 runs (75 atoms): 527 to 595 s each on 16 vCPUs (AMD EPYC, Intel Xeon)."]}